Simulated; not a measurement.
{"material": "C2/c Cu₆Sn₅(001) on P4/mmm CoPt(100)", "family": "joints between two conductors", "design": {"substrate": "CoPt", "film": "Cu6Sn5", "fit": 1}, "method": "One abrupt interface between two stoichiometric slabs in vacuum, at 0 K, with the film strained to the substrate. Indices are on the axes of each space group's standard setting. Each crystal was relaxed beforehand in r²SCAN+rVV10 in VASP. The learned potential PET-MAD ranked its faces and endings, and with D3 chose the arrangement, and but for magnetic metals and some other magnets set the film's thinning and inner displacements and each slab's far face, which DFT holds as they are. r²SCAN+rVV10 in our DFT code (PAW, 480 eV, dipole correction) relaxed up to 6 Å on each side of the interface, and the same atoms of each slab alone, for up to three pairs of endings. The values are those of the pair with the highest work of separation less the cost of its two cuts, which is the potential's less what the bare slabs gain in DFT.", "check_against_measurements": {"summary": "The works were compared with published values for 30 pairs. The 6 pairs of solid elements, whose values rest on estimated surface energies, were 0.27 J/m² off (root mean square), but the 24 of a metal on a carbide, nitride or boride, mostly measured as liquid drops and then raised by 28% (the median by which the solid metals' calculated surface energies exceed their liquids' measured surface tensions), were 1.3 J/m² too high on average, and their differences hardly beat predicting none (1.15 against 1.26 J/m²). The work functions of 41 faces, nearly all of elements, were 0.31 eV off, and 0.11 eV too low on average. Works between other compounds, and the distance, are unchecked. About a fifth of the library was added after this comparison: most of its magnets, ordered alloys and semimetals, every crystal of over 24 atoms, and those with Pr, Nd or a noble gas.", "properties": {"work of separation": {"bar": "missed, with an error in a change of 1.18 J/m², against a bar of 0.45 and 1.44 for predicting no change", "least_change_taken_as_resolved": "1.45 J/m²"}, "contact potential": {"bar": "missed, with an error in a change of 0.41 eV, against a bar of 0.30 and 0.82 for predicting no change", "least_change_taken_as_resolved": "0.45 eV"}}}, "warnings": ["Nothing tests how far the two crystals would react in time, or whether this interface could be grown. Other faces, endings or oxygen contents can give very different values."], "substrate": {"formula": "CoPt", "space_group": "P4/mmm", "lattice_lengths_A": [2.672, 2.672, 3.711], "face": "(100)", "cells_in_the_ending": 1, "outer_planes_before_relaxing": "Pt, Co at 1.3 Å, Pt at 2.7 Å", "on_the_relaxed_bare_face": "each element's outermost atom lies at a depth of 0.0 Å for Pt and 1.3 Å for Co", "bare_work_function_eV": 4.71}, "film": {"formula": "Cu6Sn5", "space_group": "C2/c", "lattice_lengths_A": [10.944, 7.237, 9.824], "face": "(001)", "cells_in_the_ending": 1, "outer_planes_before_relaxing": "Cu, Sn at 0.3 Å, Cu at 0.9 Å, CuSn at 1.4 Å", "on_the_relaxed_bare_face": "each element's outermost atom lies at a depth of 0.0 Å for Sn and 0.1 Å for Cu", "note": "The lattice lengths are the unstrained crystal's, and the bare levels the strained film's.", "bare_work_function_eV": 4.48}, "fit": "1 cell of Cu₆Sn₅(001) on 4 of CoPt(100), with [110] along [021], in 39.7 Å² and 73 atoms; the film is strained by +2.6% and −2.3% in the plane and +0.0% along its normal", "values": {"work_of_separation_J_per_m2": 3.5, "shortest_distance_across_A": 2.51, "contact_potential_eV": -0.23}, "standard_errors": {"work_of_separation_J_per_m2": 0.4, "contact_potential_eV": 0.12, "shortest_distance_across_A": 0.04}, "definitions": {"work_of_separation_J_per_m2": "The energy to part the interface into two relaxed slabs, with the film still strained.", "shortest_distance_across_A": "The shortest distance between an atom of the substrate and one of the film.", "contact_potential_eV": "The film's work function less the substrate's, on the bare faces that join.", "standard_errors": "Rough allowances for tied endings, a field in a slab, charge in r²SCAN's bands or a semimetal's gap on the k-mesh. They aren't statistical, and leave out the method's own error."}, "search": ["the learned potential PET-MAD, with D3's dispersion, relaxed 48 placings of 6 pairs of endings, and has a work of separation of 4.01 J/m² for this one", "CoPt ends, before relaxing and in one cell of its face, in Pt, Co at 1.3 Å, Pt at 2.7 Å", "Cu₆Sn₅ ends, before relaxing and in one cell of its face, in Cu, Sn at 0.3 Å, Cu at 0.9 Å, CuSn at 1.4 Å", "CoPt's (100) is (110) on the fcc-like axes that are often used for it", "the potential has no spin, and was given Ni in place of Co", "in the search, ferromagnetic CoPt kept its bulk's structure throughout"], "other_endings": ["in the same DFT with Cu₆Sn₅ ending in Cu, CuSn at 0.9 Å, Sn at 1.3 Å, Cu at 2.1 Å, which ranks 0.43 J/m² behind: contact potential −0.10 eV and work of separation 3.11 J/m², with a bare work function of 4.61 eV for Cu₆Sn₅ and Cu–Pt nearest across (its joined cell's furthest atom, of Cu, moved 1.15 Å; less sure, for a rearranged bare slab)", "in the same DFT with CoPt ending in Co, Pt at 1.3 Å, Co at 2.7 Å, which ranks 0.53 J/m² behind: contact potential +0.01 eV and work of separation 2.70 J/m², with a bare work function of 4.47 eV for CoPt and Cu–Co nearest across (its joined cell's furthest atom, of Sn, moved 0.91 Å)", "another pair of endings ties with the first, in this ranking or in the potential's alone, so its values could have come first"], "bonding": "shortest distance across 2.51 Å (Cu–Pt, the film's atom first); contacts within 1.17 times their covalent radii and 0.7 Å of both atoms' shortest: Cu–Pt 25.2 per nm² at 2.51–2.75 Å, Sn–Pt 15.1 per nm² at 2.59–2.98 Å, Cu–Co 5.0 per nm² at 2.62–2.76 Å, Sn–Co 2.5 per nm² at 2.83 Å", "structure": {"cell_A": [[5.344, 3.711, 0.0], [-5.344, 3.711, 0.0], [0.0, 0.0, 40.32]], "symbols": "Co Pt Co Pt Co Pt Co Pt Co Pt Co Pt Co Pt Co Pt Co Pt Co Pt Co Pt Co Pt Co Pt Co Pt Co Pt Co Pt Co Pt Co Pt Co Pt Co Pt Sn Cu Sn Cu Sn Cu Cu Sn Cu Sn Cu Sn Cu Sn Cu Sn Cu Cu Sn Cu Sn Cu Sn Cu Sn Cu Sn Cu Cu Sn Cu Sn Cu", "substrate_atoms": 40, "positions_from_the_learned_potential_A": [[-2.67, 3.71, 6.79], [-1.34, 5.57, 8.13], [-2.67, 3.71, 9.46], [-1.34, 5.57, 10.8], [-2.67, 3.71, 12.13], [-1.34, 5.57, 13.47], [-2.67, 3.71, 14.81], [-1.34, 5.57, 16.14], [-2.67, 3.71, 17.48], [-1.34, 5.57, 18.81], [0.0, 0.0, 6.79], [1.34, 1.86, 8.13], [0.0, 0.0, 9.46], [1.34, 1.86, 10.8], [0.0, 0.0, 12.13], [1.34, 1.86, 13.47], [0.0, 0.0, 14.81], [1.34, 1.86, 16.14], [0.0, 0.0, 17.48], [1.34, 1.86, 18.81], [0.0, 3.71, 6.79], [1.34, 5.57, 8.13], [0.0, 3.71, 9.46], [1.34, 5.57, 10.8], [0.0, 3.71, 12.13], [1.34, 5.57, 13.47], [0.0, 3.71, 14.81], [1.34, 5.57, 16.14], [0.0, 3.71, 17.48], [1.34, 5.57, 18.81], [2.67, 3.71, 6.79], [-1.34, 1.86, 8.13], [2.67, 3.71, 9.46], [-1.34, 1.86, 10.8], [2.67, 3.71, 12.13], [-1.34, 1.86, 13.47], [2.67, 3.71, 14.81], [-1.34, 1.86, 16.14], [2.67, 3.71, 17.48], [-1.34, 1.86, 18.81], [0.49, 6.18, 33.53], [-0.63, 3.85, 33.07], [-1.8, 1.34, 33.17], [-2.96, 3.8, 32.25], [1.47, 2.65, 32.15], [0.1, 0.32, 31.35], [-1.03, 2.61, 30.9], [-1.1, 5.32, 30.92], [3.14, 4.03, 30.5], [-3.52, 2.59, 29.91], [0.82, 3.8, 29.61], [-0.2, 1.34, 28.8], [-1.42, 3.8, 28.55], [2.73, 2.58, 28.27], [-3.65, 3.78, 27.5], [0.68, 4.98, 27.18], [4.71, 3.62, 26.58], [-1.78, 5.0, 26.13], [-1.78, 2.33, 26.13], [2.41, 3.61, 25.67], [1.11, 1.29, 25.07], [0.1, 3.78, 24.78], [-0.92, 6.24, 24.04], [-2.15, 3.81, 23.73], [1.97, 5.13, 23.46], [-4.36, 3.86, 22.66], [-0.07, 2.67, 22.34], [3.84, 4.04, 22.1], [-2.6, 2.4, 21.08], [-2.38, 5.12, 21.24], [2.51, 3.76, 20.1], [-5.2, 3.67, 20.19], [-0.08, 3.73, 20.03]], "relaxed_positions_A": [[-2.67, 3.71, 6.79], [-1.34, 5.57, 8.13], [-2.67, 3.71, 9.46], [-1.34, 5.57, 10.8], [-2.67, 3.71, 12.13], [-1.34, 5.57, 13.47], [-2.67, 3.71, 14.8], [-1.34, 5.57, 16.14], [-2.68, 3.71, 17.45], [-1.36, 5.59, 18.83], [0.0, 0.0, 6.79], [1.34, 1.86, 8.13], [0.0, 0.0, 9.46], [1.34, 1.86, 10.8], [0.0, 0.0, 12.13], [1.34, 1.86, 13.47], [-0.0, 0.0, 14.79], [1.33, 1.86, 16.12], [-0.0, 0.01, 17.39], [1.34, 1.89, 18.81], [0.0, 3.71, 6.79], [1.34, 5.57, 8.13], [0.0, 3.71, 9.46], [1.34, 5.57, 10.8], [0.0, 3.71, 12.13], [1.34, 5.57, 13.47], [-0.0, 3.71, 14.79], [1.33, 5.56, 16.12], [-0.01, 3.71, 17.44], [1.36, 5.55, 18.79], [2.67, 3.71, 6.79], [-1.34, 1.86, 8.13], [2.67, 3.71, 9.46], [-1.34, 1.86, 10.8], [2.67, 3.71, 12.13], [-1.34, 1.86, 13.47], [2.67, 3.71, 14.8], [-1.34, 1.87, 16.15], [2.68, 3.72, 17.4], [-1.36, 1.83, 18.86], [0.49, 6.17, 33.57], [-0.62, 3.85, 33.11], [-1.79, 1.33, 33.21], [-2.95, 3.8, 32.3], [1.48, 2.65, 32.19], [0.1, 0.32, 31.39], [-1.02, 2.6, 30.94], [-1.09, 5.31, 30.96], [3.15, 4.02, 30.54], [-3.51, 2.58, 29.96], [0.83, 3.8, 29.65], [-0.19, 1.33, 28.84], [-1.41, 3.8, 28.6], [2.74, 2.57, 28.31], [-3.64, 3.77, 27.54], [0.69, 4.97, 27.22], [4.72, 3.61, 26.63], [-1.77, 5.0, 26.17], [-1.78, 2.33, 26.17], [2.42, 3.61, 25.71], [1.12, 1.28, 25.13], [0.1, 3.77, 24.81], [-0.92, 6.24, 24.06], [-2.14, 3.79, 23.76], [1.97, 5.1, 23.47], [-4.34, 3.85, 22.71], [-0.05, 2.65, 22.37], [3.87, 4.05, 22.11], [-2.62, 2.41, 21.11], [-2.39, 5.13, 21.27], [2.48, 3.76, 20.15], [-5.15, 3.67, 20.22], [-0.09, 3.74, 20.06]], "largest_force_eV_per_A": 0.04}, "run_times": ["structure search with the learned potential PET-MAD and D3 (73 atoms): 217 s on 16 vCPUs (AMD EPYC).", "r²SCAN+rVV10 relaxation of a slab in our DFT code, 7 runs (33 to 73 atoms): 40 to 2,125 s each on 16 vCPUs (AMD EPYC, Intel Xeon).", "r²SCAN+rVV10 single point of a slab in our DFT code, 3 runs (73 atoms): 656 to 849 s each on 60 vCPUs (AMD EPYC, Intel Xeon).", "r²SCAN+rVV10 single point of a slab in our DFT code, 4 runs (33 to 40 atoms): 36 to 194 s each on 16 vCPUs (AMD EPYC, Intel Xeon)."]}